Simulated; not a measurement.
{"formula": "Ta3Co3C", "space_group": "Fd-3m", "property": "shifts of the vibrations at Γ with pressure", "method": {"name": "harmonic modes at Γ, from force constants by displacements in r²SCAN, in cells with 2% less and more volume, with the shape and atoms relaxed, in the same magnetic order", "program": "The DFT code, with our own scripts for the modes and their slopes", "known_error": "In our only test on a metal, Sb, the slope was nearly twice the measured one, while in 14 insulators without moments, half of 62 measured slopes, all under 10 cm⁻¹ per GPa, were met within 0.4."}, "notes": ["A Grüneisen parameter is −d ln ν/d ln V, and a slope is that times the frequency over the bulk modulus, both at zero pressure and 0 K.", "A line whose frequency is imaginary or zero is given no shift.", "In our tests, two codes' Grüneisen parameters differed by up to 0.15 for lines above 170 cm⁻¹, and mostly by up to 0.4 for those from 90 to 150, and none under 90 was compared. For a line near 90 cm⁻¹ that pressure softens fast, they were −5.9 and −4.4.", "A negative frequency is an imaginary one.", "The k-points can move a metal's low modes far: in our tests a denser mesh raised one by half in one metal, and made a large imaginary one real in another.", "The values leave out spin–orbit coupling.", "The remaining notes are on the crystal's structure and ground state.", "r²SCAN puts the magnetic metals Cr, Fe and Co too low in energy beside many of their compounds, so one that has been made can seem unstable, most of all where that element is among its competing phases.", "r²SCAN can give a metal moments that are too large, or that the real one lacks, and can choose the wrong order."], "caution": "Some of these results are doubtful; see the notes after them.", "structure": {"origin_choice": 2, "cell": {"a": 11.317}, "sites": [["Ta", "48f", 0.4317, 0.125, 0.125], ["Co", "16c", 0, 0, 0], ["Co", "32e", 0.2025, 0.2025, 0.2025], ["C", "16d", 0.5, 0.5, 0.5]], "relaxed_in": "r²SCAN", "starting_structure": "a calculated one from the Materials Project"}, "values": {"highest_mode_slope_cm-1_per_GPa": null, "highest_mode_gruneisen_parameter": null, "least_gruneisen_parameter_of_modes_from_50_cm-1": null, "modes": [{"frequency_cm-1": -104, "symmetry": "Eu", "allowed_in": "neither Raman nor infrared", "gruneisen_parameter": null, "slope_cm-1_per_GPa": null, "kinetic_energy_and_motion": "Co 67%, Ta 33%"}, {"frequency_cm-1": 81, "symmetry": "T1g", "allowed_in": "neither Raman nor infrared", "gruneisen_parameter": null, "slope_cm-1_per_GPa": null, "kinetic_energy_and_motion": "Ta 99%"}, {"frequency_cm-1": 87, "symmetry": "T1u", "allowed_in": "infrared", "gruneisen_parameter": null, "slope_cm-1_per_GPa": null, "kinetic_energy_and_motion": "Ta 95%"}, {"frequency_cm-1": 88, "symmetry": "Eg", "allowed_in": "Raman", "gruneisen_parameter": null, "slope_cm-1_per_GPa": null, "kinetic_energy_and_motion": "Ta 99%"}, {"frequency_cm-1": 93, "symmetry": "T2g", "allowed_in": "Raman", "gruneisen_parameter": null, "slope_cm-1_per_GPa": null, "kinetic_energy_and_motion": "Ta 97%"}, {"frequency_cm-1": 101, "symmetry": "T2u", "allowed_in": "neither Raman nor infrared", "gruneisen_parameter": null, "slope_cm-1_per_GPa": null, "kinetic_energy_and_motion": "Ta 96%"}, {"frequency_cm-1": 103, "symmetry": "Eu", "allowed_in": "neither Raman nor infrared", "gruneisen_parameter": null, "slope_cm-1_per_GPa": null, "kinetic_energy_and_motion": "Ta 64%, Co 35%"}, {"frequency_cm-1": 109, "symmetry": "A2u", "allowed_in": "neither Raman nor infrared", "gruneisen_parameter": null, "slope_cm-1_per_GPa": null, "kinetic_energy_and_motion": "Ta 98%"}, {"frequency_cm-1": 119, "symmetry": "T2g", "allowed_in": "Raman", "gruneisen_parameter": null, "slope_cm-1_per_GPa": null, "kinetic_energy_and_motion": "Ta 88%"}, {"frequency_cm-1": 122, "symmetry": "T2u", "allowed_in": "neither Raman nor infrared", "gruneisen_parameter": null, "slope_cm-1_per_GPa": null, "kinetic_energy_and_motion": "Co 97%"}, {"frequency_cm-1": 126, "symmetry": "T1u", "allowed_in": "infrared", "gruneisen_parameter": null, "slope_cm-1_per_GPa": null, "kinetic_energy_and_motion": "Co 74%, Ta 25%"}, {"frequency_cm-1": 129, "symmetry": "A1g", "allowed_in": "Raman", "gruneisen_parameter": null, "slope_cm-1_per_GPa": null, "kinetic_energy_and_motion": "Ta 100%"}, {"frequency_cm-1": 143, "symmetry": "T1u", "allowed_in": "infrared", "gruneisen_parameter": null, "slope_cm-1_per_GPa": null, "kinetic_energy_and_motion": "Ta 79%, Co 19%"}, {"frequency_cm-1": 145, "symmetry": "T1g", "allowed_in": "neither Raman nor infrared", "gruneisen_parameter": null, "slope_cm-1_per_GPa": null, "kinetic_energy_and_motion": "Ta 98%"}, {"frequency_cm-1": 156, "symmetry": "T1u", "allowed_in": "infrared", "gruneisen_parameter": null, "slope_cm-1_per_GPa": null, "kinetic_energy_and_motion": "Co 93%"}, {"frequency_cm-1": 169, "symmetry": "T2u", "allowed_in": "neither Raman nor infrared", "gruneisen_parameter": null, "slope_cm-1_per_GPa": null, "kinetic_energy_and_motion": "Ta 93%"}, {"frequency_cm-1": 170, "symmetry": "T2g", "allowed_in": "Raman", "gruneisen_parameter": null, "slope_cm-1_per_GPa": null, "kinetic_energy_and_motion": "Co 86%"}, {"frequency_cm-1": 182, "symmetry": "T1g", "allowed_in": "neither Raman nor infrared", "gruneisen_parameter": null, "slope_cm-1_per_GPa": null, "kinetic_energy_and_motion": "Co 98%"}, {"frequency_cm-1": 190, "symmetry": "T1u", "allowed_in": "infrared", "gruneisen_parameter": null, "slope_cm-1_per_GPa": null, "kinetic_energy_and_motion": "Co 85%"}, {"frequency_cm-1": 215, "symmetry": "T2u", "allowed_in": "neither Raman nor infrared", "gruneisen_parameter": null, "slope_cm-1_per_GPa": null, "kinetic_energy_and_motion": "Co 97%"}, {"frequency_cm-1": 216, "symmetry": "A2u", "allowed_in": "neither Raman nor infrared", "gruneisen_parameter": null, "slope_cm-1_per_GPa": null, "kinetic_energy_and_motion": "Co 99%"}, {"frequency_cm-1": 217, "symmetry": "T2g", "allowed_in": "Raman", "gruneisen_parameter": null, "slope_cm-1_per_GPa": null, "kinetic_energy_and_motion": "Ta 60%, Co 40%"}, {"frequency_cm-1": 221, "symmetry": "T2g", "allowed_in": "Raman", "gruneisen_parameter": null, "slope_cm-1_per_GPa": null, "kinetic_energy_and_motion": "Co 59%, Ta 41%"}, {"frequency_cm-1": 222, "symmetry": "Eg", "allowed_in": "Raman", "gruneisen_parameter": null, "slope_cm-1_per_GPa": null, "kinetic_energy_and_motion": "Co 99%"}, {"frequency_cm-1": 245, "symmetry": "A1g", "allowed_in": "Raman", "gruneisen_parameter": null, "slope_cm-1_per_GPa": null, "kinetic_energy_and_motion": "Co 100%"}, {"frequency_cm-1": 247, "symmetry": "Eu", "allowed_in": "neither Raman nor infrared", "gruneisen_parameter": null, "slope_cm-1_per_GPa": null, "kinetic_energy_and_motion": "Co 98%"}, {"frequency_cm-1": 284, "symmetry": "T1u", "allowed_in": "infrared", "gruneisen_parameter": null, "slope_cm-1_per_GPa": null, "kinetic_energy_and_motion": "Co 100%"}, {"frequency_cm-1": 293, "symmetry": "A2u", "allowed_in": "neither Raman nor infrared", "gruneisen_parameter": null, "slope_cm-1_per_GPa": null, "kinetic_energy_and_motion": "Co 100%"}, {"frequency_cm-1": 645, "symmetry": "T1u", "allowed_in": "infrared", "gruneisen_parameter": null, "slope_cm-1_per_GPa": null, "kinetic_energy_and_motion": "C 96%; stretches Ta–C"}, {"frequency_cm-1": 652, "symmetry": "T2u", "allowed_in": "neither Raman nor infrared", "gruneisen_parameter": null, "slope_cm-1_per_GPa": null, "kinetic_energy_and_motion": "C 95%; stretches Ta–C"}, {"frequency_cm-1": 700, "symmetry": "A2u", "allowed_in": "neither Raman nor infrared", "gruneisen_parameter": null, "slope_cm-1_per_GPa": null, "kinetic_energy_and_motion": "C 99%; stretches Ta–C"}, {"frequency_cm-1": 710, "symmetry": "T1u", "allowed_in": "infrared", "gruneisen_parameter": null, "slope_cm-1_per_GPa": null, "kinetic_energy_and_motion": "C 99%; stretches Ta–C"}, {"frequency_cm-1": 724, "symmetry": "Eu", "allowed_in": "neither Raman nor infrared", "gruneisen_parameter": null, "slope_cm-1_per_GPa": null, "kinetic_energy_and_motion": "C 99%; stretches Ta–C"}], "bulk_modulus_GPa": 209}, "ground_state": {"method": "r²SCAN", "program": "dft", "energy_above_hull_meV_per_atom": 57, "magnetic_order": "ferromagnetic"}, "notes_on_the_results": {"notes": ["In frozen waves, with the same functional and other k-points, the mode nearest to the one at 104i cm⁻¹ lies at 90i, so that frequency is doubtful.", "The lines at 103, 129 and 222 cm⁻¹ move too unevenly on the two sides to have a single slope. Squeezing and stretching give Grüneisen parameters of 0.72 and −1.74 at 103 cm⁻¹; −2.11 and 0.55 at 129 cm⁻¹; 2.15 and 3.68 at 222 cm⁻¹. Any other figure for such a line is the mean of the two sides', and counts as no value.", "If it's really a metal, free electrons largely hide the infrared lines.", "An imaginary frequency means that in r²SCAN the crystal would distort along that vibration. Moving the atoms along the vibration at 104i cm⁻¹ would lower the space group to I-4m2 or I4_122, or further, depending on how its components are combined.", "No shift counts as a value, since the structure is unstable as calculated.", "Its harmonic spectrum, by frozen waves, has a mode of 90i cm⁻¹ at Γ, so the crystal may distort at 0 K, and all of this is for the undistorted structure. r²SCAN can invent an imaginary mode in a magnetic metal: in our test it gave a stable ferromagnet (hcp Co) a large one, in two programs."]}, "run_times": {"this_property": ["r²SCAN relaxation in a fixed cell, 3 runs (28 atoms, 6×6×6 k-mesh, spin-polarised): from 28 s to 56 s (both of those: 4 steps) on 16 vCPUs (AMD EPYC), summing to 1.9 min.", "r²SCAN finite-difference Γ-point phonons with their ground state, 3 runs (28 atoms, 6×6×6 k-mesh, spin-polarised): 26 to 31 min each on 16 vCPUs (AMD EPYC), summing to 84 min.", "Together these used 23 vCPU-hours."]}}